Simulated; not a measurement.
{"formula": "C9H7FO4", "space_group": "P-1", "property": "orbital make-up of the electronic states", "method": {"name": "r²SCAN+rVV10, with Löwdin's projections of the states", "program": "our DFT code", "known_error": "In our tests on 61 crystals, our DFT code and VASP agreed within 0.05 eV on a centre and 1 point on a share nine times in ten, but another choice of orbitals often changes a share by 10 to 60% of itself, and typically moves a centre by 0.1 eV, or by 0.3 for an early metal's d and 0.7 for a metal's p."}, "notes": ["Our DFT code projects the states on free atoms' orbitals, made orthogonal by Löwdin's method, and our own script averages over energy, so counts and shares are approximate.", "A shell's centre is the mean energy of the middle 80% of its filled states, over all its element's atoms, and its marks are the means around their 10% and 90% points. Its count includes its share of the bonds, so a formally empty shell has one too.", "What a shell has below the lowest energy that is counted, as in the 2s bands of N, O and F, is left out, so its count can be short.", "Energies are from the valence-band top, and states are counted down to −12 eV. A shell may have gaps between its marks, so its centre is a mean and needn't be a level. Weight in a distant band can pull a mark far out, and the centre too.", "The shares of the highest filled and the lowest empty state are means over any states that are degenerate with them. Those within 0.3 eV can differ, since a flatter band nearby can outweigh that state.", "The rest of the states lies in shells that aren't named, such as most elements' outer s, or in no orbital, as between the atoms.", "The remaining notes are on the crystal's structure and ground state.", "In a crystal of molecules, the gap in r²SCAN+rVV10 was typically 35 to 45% narrower than by G₀W₀ in our tests."], "values": {"filled_shells": {"C 2p": {"electrons_per_atom": 2.5, "centre_eV": -4.58, "lower_mark_eV": -9.0, "upper_mark_eV": -0.6}, "H 1s": {"electrons_per_atom": 0.6, "centre_eV": -5.17, "lower_mark_eV": -9.7, "upper_mark_eV": -2.2}, "O 2p": {"electrons_per_atom": 4.5, "centre_eV": -3.47, "lower_mark_eV": -7.6, "upper_mark_eV": -0.6}, "F 2p": {"electrons_per_atom": 5.3, "centre_eV": -5.29, "lower_mark_eV": -8.7, "upper_mark_eV": -2.4}}, "shares_within_0.3_eV_of_the_valence_band_top_percent": {"C 2p": 83, "F 2p": 8, "O 2p": 8, "the rest": 1}, "shares_within_0.3_eV_of_the_conduction_band_bottom_percent": {"C 2p": 73, "O 2p": 22, "F 2p": 1, "H 1s": 1, "the rest": 3}, "shares_of_the_highest_filled_state_percent": {"C 2p": 79, "F 2p": 13, "O 2p": 6, "the rest": 1}, "shares_of_the_lowest_empty_state_percent": {"C 2p": 73, "O 2p": 21, "H 1s": 1, "the rest": 4}}, "structure": {"cell": {"a": 7.385, "b": 7.102, "c": 8.171, "alpha": 98.04, "beta": 107.69, "gamma": 98.57}, "sites": [["C", "2i", -0.0056, 0.4435, 0.2785], ["C", "2i", 0.0605, 0.7027, 0.8715], ["C", "2i", 0.0759, 0.2759, 0.0441], ["C", "2i", 0.1778, 0.5603, 0.3427], ["C", "2i", 0.255, 0.8301, 0.9326], ["C", "2i", 0.2605, 0.3897, 0.1064], ["C", "2i", 0.2639, 0.0939, 0.468], ["C", "2i", 0.3116, 0.5325, 0.2568], ["C", "2i", 0.49, 0.3447, 0.682], ["H", "2i", 0.1124, 0.5336, 0.6591], ["H", "2i", 0.152, 0.1807, 0.4455], ["H", "2i", 0.2183, 0.6732, 0.4582], ["H", "2i", 0.2575, 0.0048, 0.3466], ["H", "2i", 0.2485, 0.0063, 0.5642], ["H", "2i", 0.3609, 0.3703, 0.0357], ["H", "2i", 0.4675, 0.9257, 0.8579], ["O", "2i", 0.3371, 0.8324, 0.8107], ["O", "2i", 0.3322, 0.9256, 0.0828], ["O", "2i", 0.3742, 0.3562, 0.7595], ["O", "2i", 0.4531, 0.2199, 0.5323], ["F", "2i", 0.0312, 0.1404, 0.899]], "relaxed_in": "r²SCAN+rVV10", "starting_structure": "a measured one from the Crystallography Open Database"}, "ground_state": {"method": "r²SCAN+rVV10", "program": "our DFT code", "energy_above_hull_meV_per_atom": 225, "magnetic_order": "none"}, "notes_on_the_results": {"notes": ["The remaining notes are on the crystal's structure and ground state.", "Its volume ends 11% smaller and its cell's b ends 6% shorter than in the measured structure from which it began. The calculation leaves out thermal and zero-point expansion."]}, "run_times": {"this_property": ["Our DFT code, r²SCAN+rVV10 single point with density of states (42 atoms, 4×4×4 k-mesh, 8×8×8 k-mesh for the density of states): 94 s on 16 vCPUs (AMD EPYC)."]}}